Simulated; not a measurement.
{"formula": "Y8Si3PS4", "space_group": "R-3m", "property": "orbital make-up of the electronic states", "method": {"name": "r²SCAN, with Löwdin's projections of the states", "program": "our DFT code", "known_error": "In our tests on 61 crystals, our DFT code and VASP agreed within 0.05 eV on a centre and 1 point on a share nine times in ten, but another choice of orbitals often changes a share by 10 to 60% of itself, and typically moves a centre by 0.1 eV, or by 0.3 for an early metal's d and 0.7 for a metal's p."}, "notes": ["Our DFT code projects the states on free atoms' orbitals, made orthogonal by Löwdin's method, and our own script averages over energy, so counts and shares are approximate.", "A shell's centre is the mean energy of the middle 80% of its filled states, over all its element's atoms, and its marks are the means around their 10% and 90% points. Its count includes its share of the bonds, so a formally empty shell has one too.", "Energies are from the Fermi level, and states are counted down to −17 eV. A shell may have gaps between its marks, so its centre is a mean and needn't be a level. Weight in a distant band can pull a mark far out, and the centre too.", "Densities of states are of both spins, and are converged to about 5%, except beside narrow peaks and in dips. Those at the Fermi level are averaged over about 0.1 eV, so beside a steep edge they take in its tail.", "The rest of the states lies in shells that aren't named, such as most elements' outer s, or in no orbital, as between the atoms. Most metals' empty p shells aren't projected on, so their neighbours' counts and shares take in part of that weight.", "The d shell of Y is wide enough to take in part of the neighbours' states, so its weight in the filled states and at the Fermi level can be too high."], "structure": {"cell": {"a": 8.055, "c": 19.754}, "sites": [["Y", "6c", 0, 0, 0.2488], ["Y", "18h", 0.1666, 0.8334, 0.5809], ["Si", "9d", 0.5, 0, 0.5], ["P", "3b", 0, 0, 0.5], ["S", "3a", 0, 0, 0], ["S", "9e", 0.5, 0, 0]], "relaxed_in": "r²SCAN", "starting_structure": "a calculated one from the Alexandria database"}, "values": {"filled_shells": {"Y 4d": {"electrons_per_atom": 2.0, "centre_eV": null, "lower_mark_eV": null, "upper_mark_eV": -0.8}, "Si 3p": {"electrons_per_atom": 3.2, "centre_eV": -1.61, "lower_mark_eV": -3.0, "upper_mark_eV": -0.8}, "P 3p": {"electrons_per_atom": 4.0, "centre_eV": -2.94, "lower_mark_eV": -3.8, "upper_mark_eV": -1.9}, "S 3p": {"electrons_per_atom": 4.7, "centre_eV": -4.65, "lower_mark_eV": -5.4, "upper_mark_eV": -3.6}}, "states_at_the_fermi_level_per_eV_per_atom": 0.18, "mean_states_per_eV_per_atom_in_ranges_from_the_fermi_level": {"−1.5 to 0 eV": 0.4, "−0.3 to 0 eV": 0.17, "0 to 0.3 eV": 0.19, "0 to 1.5 eV": 0.32}, "shares_at_the_fermi_level_percent": {"Y 4d": 70, "Si 3p": 18, "S 3p": 6, "P 3p": 2, "the rest": 5}, "states_at_the_fermi_level_per_eV_per_atom_of_its_element": {"Y 4d": 0.25, "Si 3p": 0.17, "P 3p": 0.044, "S 3p": 0.044}}, "ground_state": {"method": "r²SCAN", "program": "our DFT code", "energy_above_hull_meV_per_atom": 28, "magnetic_order": "none"}, "notes_on_the_results": {"notes": ["Part of Y 4d lies far down, among the s bands, which pull its lower mark down to −8.6 eV, and can pull its centre too, which comes out at −3.09 eV, so neither is given as a value.", "Within 1.5 eV of the Fermi level the density of states, per eV and atom and averaged over about 0.1 eV, is highest (1.03) at the lower end of that range. Within 1.5 eV of the Fermi level it is lowest (0.095) at −0.40 eV."]}, "run_times": {"this_property": ["Our DFT code, r²SCAN single point with density of states (16 atoms, 6×6×6 k-mesh, 10×10×10 k-mesh for the density of states): 30 s on 16 vCPUs (Intel Xeon)."]}}